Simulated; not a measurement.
{"formula": "Ni5GaP", "space_group": "P4/mmm", "property": "relaxed structure and formation energy", "method": {"name": "r²SCAN", "program": "dft", "known_error": "On alloys and other crystals with few anions or none in our tests, it missed measured formation enthalpies by 0.05 eV per atom and volumes by 1.5% on average. Its competing phases and elements may have used one too. Put on one zero, their energies agreed within 0.13 meV per atom in nine of ten, but about one magnetic run in fifty ended in another state."}, "notes": ["A learned potential took the relaxation's first steps, and DFT finished it. No distortion of lower symmetry was looked for, except any that an order of spins or orbitals brings, so the crystal may be unstable against one.", "The hull is built from a list of measured and predicted phases of these elements, in the same method. Most of those were relaxed by a learned potential and then loosely by DFT, which in a few left the potential's cell as it was.", "In our tests the cohesive energies of 22 transition metals missed by 0.4 eV per atom on average, and a compound carries its elements' errors in proportion.", "The states at the Fermi level are averaged over about 0.1 eV.", "A label such as Ni1 counts that element's sites, in the structure's order.", "Our list of phases has no other structure of this formula, so none was compared."], "structure": {"cell": {"a": 3.576, "c": 6.159}, "sites": [["Ni", "1a", 0, 0, 0], ["Ni", "4i", 0, 0.5, 0.2882], ["Ga", "1c", 0.5, 0.5, 0], ["P", "1b", 0, 0, 0.5]], "relaxed_in": "r²SCAN", "before_relaxation": {"source": "a calculated one, made by putting other elements into a structure from the Materials Project or the Crystallography Open Database and relaxing it with the learned potential PET-OMat", "space_group": "P4/mmm", "cell": {"a": 3.598, "c": 6.254}, "sites": [["Ni", "1a", 0, 0, 0], ["Ni", "4i", 0, 0.5, 0.2902], ["Ga", "1c", 0.5, 0.5, 0], ["P", "1b", 0, 0, 0.5]]}}, "values": {"formation_energy_eV_per_atom": -0.449, "energy_above_hull_meV_per_atom": 0, "cohesive_energy_eV_per_atom": 4.66, "band_gap_eV": 0.0, "states_at_fermi_level_per_eV_per_atom": 0.14, "unenhanced_sommerfeld_coefficient_mJ_per_K2_per_mol_of_atoms": 0.33, "density_g_per_cm3": 8.31, "volume_Å3_per_atom": 11.25, "magnetic_order": "none", "dimensions_of_bonding": 3, "is_polar": false, "nearest_neighbours_Å": {"Ni–P": 2.21, "Ni–Ga": 2.52, "Ni–Ni": 2.52}, "neighbours": {"Ni1": "8 Ni at 2.52 Å and 4 Ga at 2.53 Å [cuboctahedron]", "Ni2": "2 P at 2.21 Å (108° apart), 7 Ni (2 at 2.52, 4 at 2.53 and 1 at 2.61 Å) and 2 Ga at 2.52 Å", "Ga": "12 Ni (8 at 2.52 and 4 at 2.53 Å) [cuboctahedron]", "P": "8 Ni at 2.21 Å [PNi₈ cube]"}, "shortest_distances_of_other_pairs_Å": {"Ga–Ga": 3.58}, "lowest_mixture_of_other_formulas": [{"formula": "Ni7GaP2", "space_group": "I4/mmm", "share_of_atoms": 0.714, "formation_energy_eV_per_atom": -0.463, "structure_is_by_analogy": true}, {"formula": "Ni3Ga", "space_group": "Pm-3m", "share_of_atoms": 0.286, "formation_energy_eV_per_atom": -0.278, "structure_is_from": "the Materials Project"}], "energy_above_that_mixture_meV_per_atom": -39}, "notes_on_the_results": {"notes": ["The formation energy is relative to ferromagnetic fcc Ni, α-Ga and black P (measured enthalpies usually start from red P or else from white P, which lies higher).", "The relaxed crystal is itself among the listed phases, one built by analogy with a form of Pt₅GaP.", "No lower state came from starting with parallel spins.", "Its electrons could fill whole bands, but these overlap the next by at least 1.42 eV."]}, "run_times": {"relaxation_and_ground_state": ["r²SCAN single point, 5 runs (7 atoms): from 7 s (384 k-points, light settings) to 13 s (384 k-points, spin-polarised, light settings) on 4 vCPUs (AMD EPYC), summing to 53 s.", "r²SCAN relaxation (7 atoms, 486 k-points, 5 steps): 13 s on 4 vCPUs (AMD EPYC).", "r²SCAN single point with band energies (7 atoms, 576 k-points, bands at 260 k-points): 22 s on 4 vCPUs (AMD EPYC).", "Together these used 5.9 vCPU-minutes."]}}